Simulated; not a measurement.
{"step": "Hf(NH)Cl3* → HfNCl3* + H*", "face": "HfN(100)", "about": "Part of a network of reactions for the thermal atomic layer deposition of HfN on itself. The slab was cut from the crystal at rev-vdW-DF2's lattice (a = 4.529 Å), and is 6.9 Å thick, with its lowest 50% of atoms held and Hf and N outermost. In rev-vdW-DF2 it had the lowest surface energy of 6 endings with the film's own formula, of 6 low-index faces that aren't polar, each in its smallest cell. In rev-vdW-DF2's tests of this slab with Cl, CO and an adatom, a finer k-mesh than the energies' moved an energy of adsorption by up to 0.02 eV (1.1%), a wider cell (where the site was the same) by 0.01 eV (0.6%), and more held layers by 0.07 eV (3.0%), where the percentages are of those energies' mean size. Its low work function can bring the program's warning of density in the vacuum, but 7.5 Å more vacuum moved the energies of NH₃, NH₂ and Br by at most 0.001 eV (0.1% of their binding). Vibrations are taken on a rigid slab, so by the reduced mass the stretch of a bond to one of its N, other than H's, can be a quarter or more too low.", "method": "Plane-wave PAW DFT in our DFT code. rev-vdW-DF2 made the structures and vibrations, from starts that learned potentials proposed, and r²SCAN+rVV10, optB88-vdW and RPBE are single points on those structures. optB88-vdW is close kin to rev-vdW-DF2, so their agreement shows little, and RPBE has no dispersion, so it binds large fragments too weakly. A star marks what is adsorbed. Each fragment is alone in its cell on a clean face, where a film that grows is crowded and rough. Energies are electronic, with no zero-point energy unless they say so. The slab is Hf40N40, with its lowest 40 atoms held, in a cell of 1.03 nm² by 22.5 Å, with a dipole correction. Its k-mesh is 2×2 shifted for structures and 3×3 for energies, which are extrapolated from a Gaussian smearing of 0.2 eV. Each energy had a search for lower electronic states. rev-vdW-DF2's also tested for a magnet, and the other methods have spin only where it found one. Wavenumbers are with the slab held still, so by the reduced mass the stretch of a bond to one of its atoms is too low, by up to about half where that atom is much the lighter. Reactants and products are each at their lowest found, and apart, from runs that aren't among those timed here. Atoms count as bonded within 1.22 times the sum of their covalent radii plus 0.1 Å, and hollows of different stacking aren't told apart.", "search": "The learned potential PET-MAD began 18 scans and 40 guesses with the bonds half made, and refined the lowest, which it also tried at 24 other places. Another learned potential climbed from 32 copies of the lowest tops. DFT tried 2 of the lowest paths, and a lower one may exist. Moves between sites and conformers are taken to be faster than the step. One calculator jumped between all these structures, which is the likely cause of any warning on its trajectory's energy.", "known_errors": ["Against 15 barriers of small molecules on Ru, Rh, Ir and NiAl, derived from measurements (three are those of functionals that match molecular beams, one of them RPBE), the mean absolute error was 0.41 eV (46% of the mean size) in rev-vdW-DF2, 0.50 (55%) in r²SCAN+rVV10, 0.35 (39%) in optB88-vdW and 0.16 (18%) in RPBE. On average rev-vdW-DF2 put the 7 from the gas 0.56 eV (77%) too low, the 5 splittings on the surface 0.29 eV (31%) too low and the 3 recombinations 0.28 eV (22%) too high. In rev-vdW-DF2, 29 differences between them of over 0.2 eV (0.87 on average) were 58% off, and 86% had the right sign. So rev-vdW-DF2 missed our pass mark (0.2 eV and 25%, with differences under 50% off and 85% right in sign). RPBE met it. Trends between faces are barely tested. No measured case had a halogen, a precursor or a large ligand, or was on Mo or a silicide.", "In all 26 whole reactions that were checked against tabulated enthalpies (of metal halides, carbonyls and RuO₄), all four methods put the way from the gaseous precursor to the film too far uphill, by a mean 1.6 to 1.9 eV a molecule (47% to 57% of the mean size). Their spread doesn't show this error, and how it's shared among the steps is unknown.", "A random 162 steps were searched again on PET-MAD alone, about three times as hard and from another seed. In rev-vdW-DF2 its top was over 0.1 eV lower (about 14% of a typical barrier) in 24, and that much higher in 11. Only 10 of the lower ones were converged saddles that lead to the products, and those were at most 0.5 eV lower.", "As a test of the program alone, VASP made r²SCAN+rVV10 single points on the same structures for 1099 steps of smaller fragments without spin. Its barriers differed from our DFT code's by a mean 0.004 eV (0.6% of their mean size), and by at most 0.03."], "outcome": "The top is a saddle that was converged on DFT's forces, with a negative curvature along its mode. DFT relaxations from its two sides gave the structures before and after it. Those could stop at 0.05 eV/Å, so either may be a shelf and no true minimum.", "top_above_the_reactants_eV": {"rev-vdW-DF2": 1.81, "r²SCAN+rVV10": 1.82, "optB88-vdW": 1.79, "RPBE": 1.86, "range": "0.07 eV, 4% of their mean size (0.03 eV without RPBE)"}, "reaction_energy_eV": {"rev-vdW-DF2": 0.39, "r²SCAN+rVV10": 0.14, "optB88-vdW": 0.24, "RPBE": 0.24, "range": "0.25 eV, 99% of their mean size (0.25 eV without RPBE)", "signs": "agree"}, "rates": {"about": "By transition-state theory, at kT/h over the highest in free energy of the top and the two sides, with no tunnelling, diffusion or count of equivalent paths. Where two fragments meet, a constant is per site, and is to be multiplied by both coverages. The adsorbate's atoms vibrate harmonically on a rigid slab, with imaginary modes and those under 50 cm⁻¹ raised to that, which understates the entropy of what is loosely bound.", "°C": [200, 300, 400], "forward": {"rev-vdW-DF2_zero_point_change_to_the_top_eV": -0.14, "rev-vdW-DF2_prefactor_over_the_top_at_300_°C_per_s": "4.7e+12", "log10_rate_constant_per_s": {"rev-vdW-DF2": [-5.2, -2.1, 0.2], "r²SCAN+rVV10": [-5.3, -2.1, 0.1], "optB88-vdW": [-4.9, -1.9, 0.3], "RPBE": [-5.7, -2.5, -0.2], "range": [0.8, 0.6, 0.5], "range_without_RPBE": [0.4, 0.2, 0.2]}}, "backward": {"rev-vdW-DF2_zero_point_change_to_the_top_eV": -0.03, "rev-vdW-DF2_prefactor_over_the_top_at_300_°C_per_s": "6.1e+12", "log10_rate_constant_per_s": {"rev-vdW-DF2": [-2.1, 0.6, 2.4], "r²SCAN+rVV10": [-4.8, -1.7, 0.5], "optB88-vdW": [-3.5, -0.6, 1.4], "RPBE": [-4.2, -1.2, 0.9], "range": [2.7, 2.3, 1.9], "range_without_RPBE": [2.7, 2.3, 1.9]}}}, "in_rev-vdW-DF2": {"apart": {"Hf(NH)Cl3*": "Hf to 4 Hf and 1 N; Cl to 1 Hf (×3); N to 1 Hf", "HfNCl3*": "Hf to 4 Hf and 1 N; Cl to 1 Hf (×3); N to 1 Hf", "H*": "H to 1 Hf"}, "along_the_path": {"before": {"eV_against_the_top_on_the_structures_mesh": -1.77, "parting_N5–H6_Å": 1.02, "bonded": "Hf to 4 Hf and 1 N; Cl to 1 Hf (×3); N to 1 Hf"}, "top": {"eV_against_the_top_on_the_structures_mesh": 0.0, "parting_N5–H6_Å": 1.56, "bonded": "Hf to 4 Hf and 1 N; Cl to 1 Hf (×3); N to 1 Hf; H to 1 Hf"}, "after": {"eV_against_the_top_on_the_structures_mesh": -1.18, "parting_N5–H6_Å": 3.58, "bonded": "Hf to 4 Hf and 1 N; Cl to 1 Hf (×3); N to 1 Hf; H to 1 Hf"}}, "at_the_top": {"bonds_to_the_slab_Å": {"Hf1–N(s)": [2.12], "Hf1–Hf(s)": [3.0, 3.21, 3.28, 3.39], "Cl2–Hf(s)": [2.6], "Cl3–Hf(s)": [2.6], "Cl4–Hf(s)": [2.62], "N5–Hf(s)": [2.01], "H6–Hf(s)": [2.01]}, "own_bonds_Å": {"Hf1–Cl2": 2.68, "Hf1–Cl3": 2.53, "Hf1–Cl4": 2.52, "Hf1–N5": 1.94}, "bader_charge_e": -1.53, "bader_charges_e": {"Hf1": 2.04, "Cl2": -0.73, "Cl3": -0.7, "Cl4": -0.7, "N5": -1.3, "H6": -0.15}, "work_function_eV": {"clean": 2.87, "with_it": 3.99}, "d_band_centre_of_the_bonded_atoms_when_clean_eV": 1.44, "largest_move_of_a_slab_atom_Å": 0.38, "wavenumbers_cm-1": "1376i 68 80 86 121 127 158 171 185 194 230 265 269 272 570 655 816 1199", "structure_Å": "Hf1 0.00 0.00 2.21; Cl2 -1.24 -2.35 2.56; Cl3 -2.31 0.96 2.57; Cl4 2.13 -1.30 2.56; N5 0.87 1.73 2.19; H6 2.27 2.24 1.72; Hf(s) -2.21 0.90 -0.03; Hf(s) 0.99 1.99 0.20; Hf(s) 1.94 -1.19 -0.05; Hf(s) -1.20 -2.24 -0.03; N(s) -0.13 -0.14 0.10"}}, "run_times": ["a search for a fragment's poses with the learned potential PET-MAD (86 atoms): 547 s on 16 vCPUs (AMD EPYC).", "a search for a step's saddles with the learned potential PET-MAD (86 atoms): 333 s on 16 vCPUs (AMD EPYC).", "rev-vdW-DF2 search for a saddle and its ends in our DFT code, with the learned potential PET-MAD choosing the steps (86 atoms): 898 s on 16 vCPUs (Intel Xeon).", "rev-vdW-DF2 relaxation of a slab in our DFT code (80 atoms): 41 s on 16 vCPUs (AMD EPYC).", "rev-vdW-DF2 single point on a slab in our DFT code, with a search for lower electronic states, 3 runs (80 to 86 atoms): 29 to 457 s each on 16 vCPUs (AMD EPYC).", "r²SCAN+rVV10 single point on a slab in our DFT code, with a search for lower electronic states, 2 runs (80 to 86 atoms): 256 to 399 s each on 16 vCPUs (Intel Xeon).", "optB88-vdW single point on a slab in our DFT code, with a search for lower electronic states, 2 runs (80 to 86 atoms): 164 to 255 s each on 16 vCPUs (Intel Xeon).", "RPBE single point on a slab in our DFT code, with a search for lower electronic states, 2 runs (80 to 86 atoms): 51 to 162 s each on 16 vCPUs (AMD EPYC, Intel Xeon).", "searches for saddles and their ends with a learned potential, and not DFT (86 atoms): 17 s on one shared H100.", "rev-vdW-DF2 force constants of an adsorbate by finite differences in our DFT code (86 atoms): 585 s on 16 vCPUs (AMD EPYC)."]}